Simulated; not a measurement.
{"formula": "SiC", "space_group": "P6_3mc", "property": "point defect", "of": {"defect": "P on C's site", "site": ["C", "2b", "1/3", "2/3", 0.7083]}, "method": {"name": "DD-RSH-CAM supercell at one k-point, with the atoms relaxed from where r²SCAN left them after a search in PBEsol, and corrected for its size, with r²SCAN's changes of energy in a larger supercell of 228 atoms", "program": "VASP 6.6.1, with our DFT code for the band gap and the permittivities, and pydefect 0.10.1 for the correction", "known_error": "Seventeen donors' levels were 0.19 eV from measured ones on average, but the six deeper than 0.1 eV were 0.4 off and the worst 1.7; those tests had no larger supercell and no relaxation in the hybrid."}, "notes": ["An element's sites are numbered in the order in which the structure lists them.", "The remaining notes are on the crystal's structure and ground state.", "The gap in r²SCAN is typically 20 to 30% too narrow, by our tests."], "caution": "Some of these results are doubtful; see the notes after them.", "values": {"stable_charges": null, "transition_levels": null}, "structure": {"cell": {"a": 3.078, "c": 15.106}, "sites": [["Si", "2a", 0, 0, 0], ["Si", "2b", "1/3", "2/3", 0.1668], ["Si", "2b", "1/3", "2/3", 0.8333], ["C", "2a", 0, 0, 0.3746], ["C", "2b", "1/3", "2/3", 0.0418], ["C", "2b", "1/3", "2/3", 0.7083]], "relaxed_in": "r²SCAN", "starting_structure": "a measured one from the Crystallography Open Database"}, "ground_state": {"method": "r²SCAN", "program": "our DFT code", "energy_above_hull_meV_per_atom": 0, "magnetic_order": "none"}, "notes_on_the_results": {"notes": ["Charges from +1 to −1 were calculated, in a supercell of 108 atoms whose images lie 9.2 Å apart. There, at one mean-value k-point, away from Γ, VASP relaxed 26 defect structures with PBEsol, and then, with r²SCAN, the best at each charge that the defect held. A relaxation stops, often at its first step in the second functional, once it is predicted to gain under 4 meV more in the first or 8 meV in the second, and that gain is counted. One that runs out of steps may have up to 50 meV left. The size correction (after Kumagai and Oba) uses a static permittivity of 9.8 to 10.2 by axis. Each of three sites of C had its own search through the charges. The numbers here are for the site C3, on which the defect costs least in r²SCAN, to within 0.05 eV, at a charge of +1.", "VASP then relaxed the perfect cell and three of the defect's structures in DD-RSH-CAM, on the same lattice. The perfect cell's atoms hardly moved. The valence-band top is the perfect cell's highest level, moved by r²SCAN's step from its k-point to the true top, and the gap of 3.1 eV is DD-RSH-CAM's by our DFT code. DD-RSH-CAM's share of exact exchange falls from 100% at short range to 15% at long range, which is the inverse of the crystal's electronic permittivity, and is half way between at 0.3 Å.", "With r²SCAN, VASP also relaxed the states that are stable or nearly so in a larger supercell, of 228 atoms whose images lie 13.4 Å apart, and corrected them likewise. That changed their energies by −0.13 eV at +1 and −0.20 eV at 0. DD-RSH-CAM wasn't run in that cell, and its energies at those charges are given the same changes.", "Its levels in DD-RSH-CAM aren't settled, since at a charge of 0 a carrier has a wide orbital, which in so small a cell gains up to 0.3 eV too much by exchange with itself.", "Counting from the valence-band top, the study from r²SCAN's energies, in HSE06's gap of 2.9 eV, has (+1/0) shallow, about 0.081 eV from the conduction-band bottom by a hydrogen-like model.", "These further numbers aren't settled. By DD-RSH-CAM's own states, at +1, 0 and −1, (+1/0) lies 0.25 eV below the conduction-band bottom. The energy of so spread an electron depends on the cell. At its one k-point, the perfect crystal's lowest empty level lies 0.62 eV above the conduction-band bottom, and the electron gains up to 0.26 eV by exchange with itself.", "The remaining notes are on the crystal's structure and ground state.", "One structure of this formula that might lie lower, SiC (a second form in space group R3m, with 98 atoms in its primitive cell), went uncalculated, so the energy above the hull may be too low."]}, "run_times": {"this_property": ["Our DFT code, r²SCAN DFPT permittivity and Born charges with their ground state (12 atoms, 128 k-points, 128-point k-mesh for the density and further k-points of its own for the field's response): 18 s on 4 vCPUs (AMD EPYC 9R45).", "Our DFT code, RPA@r²SCAN dielectric matrix at one q-point with its ground state (12 atoms, 9 k-points, 1,113 empty bands, 150 eV screening cutoff): 16 s on 16 vCPUs (AMD EPYC).", "Our DFT code, DD-RSH-CAM single point (12 atoms, 128 k-points): 10 s on 16 vCPUs (AMD EPYC).", "Our DFT code, r²SCAN single point (12 atoms, 128 k-points): 3 s on 4 vCPUs (AMD EPYC).", "Our DFT code, HSE06 single point (12 atoms, 128 k-points): 12 s on 16 vCPUs (AMD EPYC).", "Our DFT code, r²SCAN single point with band energies (12 atoms, 200 k-points, bands at 4 k-points): 6 s on 4 vCPUs (AMD EPYC).", "Our DFT code, r²SCAN DFPT Γ-point phonons, permittivity and Born charges with their ground state (12 atoms, 128 k-points, 128-point k-mesh for the density and further k-points of its own for the field's response): 23 s on 16 vCPUs (AMD EPYC).", "pydefect, finite-size charge corrections, 28 runs: 1 to 5 s each on 4 vCPUs (AMD EPYC), summing to 98 s.", "Its runs, timed or not, include those on the perfect crystal, and the semilocal search for the defect's structures."]}}